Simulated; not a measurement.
{"formula": "LaIn3Se6", "space_group": "P2_1/m", "property": "effective masses", "method": {"name": "r²SCAN+rVV10 without spin–orbit coupling or phonons, as the bare bands' conductivity masses, averaged over each edge's carriers at 300 K", "program": "The DFT code and BoltzTraP2 26.3.1", "known_error": "In our tests against HSE06 with spin–orbit coupling, r²SCAN's mean masses were 8% off for the electrons of 12 semiconductors and 13% off for the holes of nine, which were mostly too light."}, "notes": ["A carrier's mass is the harmonic mean over directions.", "The distance to the next band is the least at one k-point, among the states within 0.1 eV of the edge.", "Coordinates of k are in the reciprocal axes of the conventional cell."], "caution": "The crystal's structure or ground state is in some doubt; see the notes after the results.", "values": {"electron_mass_mₑ": 0.14, "electron_masses_by_direction_mₑ": {"at 4° from [10−1]": 0.11, "along b": 0.13, "at 2° from [101]": 0.18}, "electron_density_of_states_mass_mₑ": 0.13, "effective_density_of_conduction_states_at_300_K_per_cm3": 1.2e+18, "conduction_bottom_at": "Γ", "distance_to_the_next_conduction_band_eV": 0.48, "hole_mass_mₑ": 1.1, "hole_masses_by_direction_mₑ": {"at 2° from c": 0.7, "along b": 0.98, "at 2° from the normal to the bc plane": 5.7}, "hole_density_of_states_mass_mₑ": 2.3, "effective_density_of_valence_states_at_300_K_per_cm3": 8.7e+19, "valence_top_at": "near k = (0.45, 0.17, 0.01)", "distance_to_the_next_valence_band_eV": 0.32}, "structure": {"cell": {"a": 11.528, "b": 4.077, "c": 11.838, "beta": 113.28}, "sites": [["La", "2e", 0.2107, 0.25, 0.0582], ["In", "2e", 0.3319, 0.25, 0.4503], ["In", "2e", 0.6019, 0.25, 0.1712], ["In", "2e", 0.9771, 0.25, 0.704], ["Se", "2e", 0.1024, 0.25, 0.4552], ["Se", "2e", 0.2362, 0.25, 0.7928], ["Se", "2e", 0.5569, 0.25, 0.3909], ["Se", "2e", 0.5812, 0.25, 0.926], ["Se", "2e", 0.754, 0.25, 0.7324], ["Se", "2e", 0.9656, 0.25, 0.1065]], "relaxed_in": "r²SCAN+rVV10", "starting_structure": "a calculated one from the Alexandria database"}, "ground_state": {"method": "r²SCAN+rVV10", "program": "dft", "energy_above_hull_meV_per_atom": 24, "magnetic_order": "none"}, "notes_on_the_results": {"notes": ["The remaining notes are on the crystal's structure and ground state.", "At its size, the gap in r²SCAN+rVV10 is typically 20 to 40% too narrow, by our tests, and can be under half the real one."]}, "run_times": {"this_property": ["r²SCAN+rVV10 single point with band energies, 7 runs (20 atoms, 48 k-points): from 7 s (bands at 1 k-point) to 99 s (bands at 320 k-points) on 16 vCPUs (AMD EPYC), summing to 5.2 min.", "BoltzTraP2, band interpolation and Boltzmann transport (20 atoms, 4 bands, 552 irreducible k-points): 22 s on 4 vCPUs (AMD EPYC).", "Together these used 85 vCPU-minutes."]}}